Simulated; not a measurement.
{"formula": "In2AsP", "space_group": "I-42d", "property": "point defect", "of": {"defect": "Mg on In's site"}, "method": {"name": "HSE06 supercell at one k-point, with the atoms held where r²SCAN+rVV10 left them after a search in PBEsol, and corrected for its size", "program": "VASP 6.6.1, with our DFT code for the band gap and the permittivities, and pydefect 0.10.1 for the correction", "known_error": "Only two deep acceptors' levels were checked, which were 0.06 and 0.13 eV deeper than measured."}, "notes": ["Charges from +1 to −1 were calculated, in a supercell of 48 atoms whose images lie 11.2 Å apart. There, at one mean-value k-point, away from Γ, VASP relaxed eight defect structures with PBEsol, and then, with r²SCAN+rVV10, the best at each charge that the defect held. A relaxation stops, often at its first step in the second functional, once it is predicted to gain under 4 meV more in the first or 8 meV in the second, and that gain is counted. One that runs out of steps may have up to 50 meV left. The size correction (after Kumagai and Oba) uses a static permittivity of 13.9.", "Only the nearest neighbours are listed, so longer bonds may be left out.", "A shallow level's depth isn't the hybrid's own, since the model takes its mass and permittivity from the study in r²SCAN."], "caution": "Some of these results are doubtful; see the notes after them.", "structure": {"cell": {"a": 5.984, "c": 11.958}, "sites": [["In", "8d", 0.2606, 0.25, 0.125], ["As", "4a", 0, 0, 0], ["P", "4b", 0, 0, 0.5]], "relaxed_in": "r²SCAN+rVV10", "starting_structure": "a calculated one from the Alexandria database"}, "values": {"host_band_gap_eV": 0.91, "stable_charges": [0, -1], "transition_levels": [{"charges": "0/-1", "above_valence_band_eV": 0.03, "below_conduction_band_eV": 0.88, "kind": "shallow acceptor"}]}, "ground_state": {"method": "r²SCAN+rVV10", "program": "our DFT code", "energy_above_hull_meV_per_atom": 2, "magnetic_order": "none"}, "notes_on_the_results": {"notes": ["VASP then ran HSE06 on two of the defect's structures and on the perfect cell, with the atoms held. Those are the states that were stable in r²SCAN or might become so, and the hybrid hasn't tested any other charge. The valence-band top is the perfect cell's highest level, moved by r²SCAN's step from its k-point to the true top, and the gap of 0.9 eV is HSE06's by our DFT code.", "As the Fermi level rises through the gap, the defect's charge goes from 0 to −1. (0/−1) is shallow: no deeper state of its hole was found, and a hydrogen-like model with a calculated band mass of 0.37 free-electron masses binds it by roughly 0.026 eV. No positive state was found to be stable in the gap.", "Counting from the valence-band top, the study from r²SCAN+rVV10's energies, in the same gap, has (0/−1) shallow, about 0.026 eV from the valence-band top by a hydrogen-like model.", "At a charge of −1, it has 2 P at 2.49 Å and 2 As at 2.58 Å, where In had 2 P at 2.55 Å and 2 As at 2.63 Å.", "In HSE06 some of the charge is in a band at a charge of 0, so that state is left out.", "These further numbers aren't settled. A state at a charge of 0 isn't counted, since some of the charge is in a band. If it is counted, then by HSE06's own states, at 0 and −1, (0/−1) lies 0.11 eV above the valence-band top. The energy of so spread a hole depends on the cell. At its one k-point, the perfect crystal's highest filled level lies 0.15 eV below the valence-band top, and the hole gains up to 0.10 eV by exchange with itself.", "The remaining notes are on the crystal's structure and ground state.", "At its size, the gap in r²SCAN+rVV10 is typically 20 to 40% too narrow, by our tests, and can be under half the real one."]}, "run_times": {"this_property": ["Our DFT code, r²SCAN single point, 2 runs (8 atoms): 8 s (75 k-points) and 11 s (200 k-points) on 4 vCPUs (AMD EPYC).", "Our DFT code, r²SCAN single point with band energies, 3 runs (8 atoms): from 8 s (147 k-points, bands at 3 k-points) to 22 s (147 k-points, bands at 70 k-points) on 4 vCPUs (AMD EPYC), summing to 42 s.", "Our DFT code, HSE06 single point (8 atoms, 75 k-points): 27 s on 16 vCPUs (AMD EPYC).", "Our DFT code, r²SCAN DFPT Γ-point phonons, permittivity and Born charges with their ground state (8 atoms, 200 k-points, further k-points of its own for the field's response): 44 s on 16 vCPUs (AMD EPYC).", "pydefect, finite-size charge corrections, 8 runs: 2 to 3 s each on 4 vCPUs, summing to 18 s.", "Its runs, timed or not, include those on the perfect crystal, and the semilocal search for the defect's structures."]}}